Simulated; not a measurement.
{"formula": "Ba2SeBr2", "space_group": "R-3m", "property": "spin–orbit splittings at the band edges", "method": {"name": "r²SCAN with spin–orbit coupling", "program": "dft", "known_error": "In our tests on 11 semiconductors with no atom heavier than tellurium, r²SCAN's split-off energies were typically 5% under the measured ones (in Carrier and Wei, arXiv:cond-mat/0403409), while its gaps are usually too narrow, and its spin splittings have had only one test against measurement (Sakano et al., arXiv:1205.3005)."}, "notes": ["The bands, and so the gap, were made self-consistent with spin–orbit coupling, with no atom moved.", "The crystal has an inversion, which with time reversal keeps every level twofold, so no band's spins are split.", "Coordinates of k are in the reciprocal axes of the conventional cell.", "The remaining notes are on the crystal's structure and ground state.", "The gap in r²SCAN+rVV10 is typically 20 to 30% too narrow, by our tests."], "structure": {"cell": {"a": 4.791, "c": 29.468}, "sites": [["Ba", "6c", 0, 0, 0.3968], ["Se", "3a", 0, 0, 0], ["Br", "6c", 0, 0, 0.2157]], "relaxed_in": "r²SCAN+rVV10", "starting_structure": "a calculated one from the Alexandria database"}, "values": {"r²SCAN_gap_without_the_coupling_eV": 3.54, "r²SCAN_gap_with_the_coupling_eV": 3.42, "valence_top_at": "Γ", "conduction_bottom_at": "zone-boundary point k = (0, 0.5, 1)", "valence_split_off_energy_eV": 0.38, "valence_spin_splitting_meV": 0, "valence_spin_splitting_coefficient_α_eV_Å": 0, "conduction_spin_splitting_meV": 0, "conduction_spin_splitting_coefficient_α_eV_Å": 0}, "ground_state": {"method": "r²SCAN+rVV10", "program": "dft", "energy_above_hull_meV_per_atom": 98, "magnetic_order": "none"}, "notes_on_the_results": {"notes": ["Without the coupling, the valence edge at Γ has three levels within 28 meV. With it, the second pair of levels there lies 20 meV lower than the first, and the third 389 meV lower. That fits one threefold level which the crystal field has split, with a split-off energy of 378 meV, though the levels' orbitals weren't examined.", "Without the coupling, the conduction edge isn't a threefold level that lies clear of the other bands, so it gets no split-off energy."]}, "run_times": {"this_property": ["r²SCAN single point, 2 runs (5 atoms): 8 s (50 k-points) and 13 s (242 k-points) on 4 vCPUs (Intel Xeon).", "r²SCAN single point with band energies, 2 runs (5 atoms, 50 k-points): 11 s (bands at 34 k-points) and 16 s (bands at 57 k-points) on 4 vCPUs (Intel Xeon).", "r²SCAN+SOC single point with band energies (5 atoms, 50 k-points, with a search for the band edges over many further k-points): 9 s on 16 vCPUs (AMD EPYC).", "Together these used 5.6 vCPU-minutes."]}}